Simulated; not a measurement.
{"formula": "Pt2Ge3", "space_group": "Pnma", "property": "core-level shift in X-ray photoemission", "of": {"line": "Pt 4f", "reference": "platinum, in space group 225"}, "method": {"name": "r²SCAN without spin–orbit coupling, with a core electron lifted to the Fermi level on one atom in a supercell of 80 atoms, and the valence electrons relaxed (ΔSCF). Our own script subtracts the reference crystal's result", "program": "VASP 6.6.1", "known_error": "In our tests on 43 lines of metals it missed the measured shifts by 0.3 eV on average, and Pd's and Pt's in intermetallics were about 0.6 too high."}, "notes": ["The sites of Pt are numbered as the structure lists them, and a value without a site is the mean over its atoms.", "A positive shift is a higher binding energy than the reference's. The initial-state part is from the level's depth in the ground state, and the screening part is positive where the hole is screened less well than in the reference. Satellites, vibrations and surfaces are left out.", "The level's depth is from the crystal's own cell, and the screening part from two runs of the supercell with the same settings, with the hole and without. There the hole's atom is a species of its own, and the others may have softer PAW files.", "The reference was calculated at its measured structure."], "values": {"binding_energy_from_the_fermi_level_eV": 72.28, "binding_energy_shift_eV": 1.21, "initial_state_part_eV": 0.48, "screening_part_eV": 0.73, "binding_energy_from_the_fermi_level_by_site_eV": {"Pt1": 72.3, "Pt2": 72.25}, "binding_energy_shift_by_site_eV": {"Pt1": 1.23, "Pt2": 1.18}, "initial_state_part_by_site_eV": {"Pt1": 0.55, "Pt2": 0.4}, "screening_part_by_site_eV": {"Pt1": 0.69, "Pt2": 0.78}, "counted_from": "the Fermi level", "reference_counted_from": "the Fermi level"}, "structure": {"cell": {"a": 16.414, "b": 3.452, "c": 6.212}, "sites": [["Pt", "4c", 0.0067, 0.25, 0.1964], ["Pt", "4c", 0.3295, 0.25, 0.2077], ["Ge", "4c", 0.0707, 0.25, 0.5621], ["Ge", "4c", 0.2682, 0.25, 0.8401], ["Ge", "4c", 0.3883, 0.25, 0.5885]], "relaxed_in": "r²SCAN", "starting_structure": "a calculated one from the Materials Project"}, "ground_state": {"method": "r²SCAN", "program": "our DFT code", "energy_above_hull_meV_per_atom": 0, "magnetic_order": "none"}, "notes_on_the_results": {"notes": ["The remaining notes are on the crystal's structure and ground state.", "An estimate puts this formula's other structure higher. It rests on a stored DFT result in ABINIT's r²SCAN, shifted by a fit to the scale of our DFT code's r²SCAN. Only the shift depends on a structure that a learned potential relaxed."]}, "run_times": {"this_property": ["VASP, r²SCAN ground state with its core levels, 2 runs: 17 s (1 atom, 24×24×24 k-mesh) and 9.6 min (20 atoms, 294 k-points) on 16 vCPUs.", "VASP, r²SCAN ΔSCF core-level binding energy from a ground state and a core-hole run, 3 runs: from 4.8 min (27 atoms, 4×4×4 k-mesh) to 20 min (80 atoms, 18 k-points) on 16 vCPUs, summing to 41 min.", "Together these used 13 vCPU-hours.", "Its runs, timed or not, include those on its reference."]}}